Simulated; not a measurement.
{"formula": "KTlAg2Cl6", "space_group": "R3", "property": "effective masses", "method": {"name": "r²SCAN+rVV10 without spin–orbit coupling or phonons, as the bare bands' conductivity masses, averaged over each edge's carriers at 300 K", "program": "The DFT code and BoltzTraP2 26.3.1"}, "notes": ["A carrier's mass is the harmonic mean over directions.", "The distance to the next band is the least at one k-point, among the states within 0.1 eV of the edge.", "The remaining notes are on the crystal's structure and ground state.", "r²SCAN+rVV10 puts Cu's and Ag's filled d levels too high, so such a compound's gap is typically 1 to 2 eV too narrow, and can close."], "caution": "Some of these results are doubtful; see the notes after them.", "structure": {"cell": {"a": 6.911, "c": 18.969}, "sites": [["K", "3a", 0, 0, 0], ["Tl", "3a", 0, 0, 0.4815], ["Ag", "3a", 0, 0, 0.2888], ["Ag", "3a", 0, 0, 0.8081], ["Cl", "9b", 0.011, 0.3434, 0.2202], ["Cl", "9b", 0.0157, 0.6075, 0.0599]], "relaxed_in": "r²SCAN+rVV10", "starting_structure": "a calculated one from the Alexandria database"}, "values": {"electron_mass_mₑ": 0.74, "electron_masses_by_direction_mₑ": {"in the ab plane": 0.66, "along c": 0.99}, "electron_density_of_states_mass_mₑ": 0.69, "effective_density_of_conduction_states_at_300_K_per_cm3": 1.5e+19, "conduction_bottom_at": "Γ", "distance_to_the_next_conduction_band_eV": 2.56, "hole_mass_mₑ": 2.0, "hole_masses_by_direction_mₑ": {"in the ab plane": 2.3, "along c": 1.6}, "hole_density_of_states_mass_mₑ": 7.5, "effective_density_of_valence_states_at_300_K_per_cm3": 5.2e+20, "valence_top_at": "Γ", "distance_to_the_next_valence_band_eV": 0.0}, "ground_state": {"method": "r²SCAN+rVV10", "program": "dft", "energy_above_hull_meV_per_atom": 33, "magnetic_order": "none"}, "notes_on_the_results": {"notes": ["The gap of these bands, 0.97 eV, is well under HSE06's with spin–orbit coupling, 1.91, so their edges may be other states than the real ones, or have other shapes."], "on_the_method": {"known_error": "These bands' gap is far from HSE06's, which our tests don't cover, and a light band's mass can then be off by a factor of two or more."}}, "run_times": {"this_property": ["r²SCAN+rVV10 single point with band energies, 5 runs (10 atoms, 98 k-points): from 11 s (bands at 40 k-points) to 55 s (bands at 320 k-points) on 16 vCPUs (Intel Xeon), summing to 2.5 min.", "r²SCAN+rVV10 single point with band energies (10 atoms, 98 k-points, bands at 1 k-point): 20 s on 4 vCPUs (Intel Xeon).", "BoltzTraP2, band interpolation and Boltzmann transport (10 atoms, 3 bands, 552 irreducible k-points): 4 s on 4 vCPUs (AMD EPYC).", "Together these used 42 vCPU-minutes."]}}